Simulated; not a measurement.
{"formula": "Sr5As3H", "space_group": "P6_3/mcm", "property": "surface energy and band edges", "of": {"face": "(1 0 -1 1)", "termination": "half a plane of Sr2H, with As at 0.74 Å beneath it as cut"}, "method": {"name": "r²SCAN+rVV10 on a slab, with HSE06 for the band edges that are marked so", "program": "dft", "known_error": "In our tests on ten faces, ionisation energies were on average 0.4 eV off in HSE06 and 0.8 in r²SCAN, and up to 1.1 and 1.7 too low (MgO), and seven faces' affinities 0.3 and 0.4 eV off on average, and up to 0.9 and 1.2; the surface energy is untested."}, "notes": ["The band edges are the crystal's own, and leave out the face's states in the gap.", "The cut leaves half of one plane on each side, and a face that ends in a whole plane can have very different values.", "The cut breaks 10.7 Sr–As (3.07 to 3.27 Å) and 5.3 Sr–H (2.84 Å) bonds per nm², besides 6.4 Sr–As (3.75 Å) contacts, for the two new faces together.", "The slab is bare and stoichiometric. A learned potential (PET-OMat) chose its cut and starting positions, from which r²SCAN+rVV10 relaxed it, with its middle held. A reconstruction may have been missed."], "caution": "Some of these results are doubtful; see the notes after them.", "values": {"surface_energy_J_per_m2": 0.82, "ionisation_energy_eV": 2.94, "electron_affinity_eV": 1.91, "ionisation_energy_hse06_eV": 2.96, "electron_affinity_hse06_eV": 1.71, "gap_at_face_eV": 0.59, "empty_surface_states_below_conduction_bottom_eV": 0.44, "tensile_surface_stress_averaged_over_directions_N_per_m": 0.2, "outer_atoms_move_out_from_slab_middle_A": {"H": -0.48, "Sr": -0.5}}, "structure": {"cell": {"a": 8.932, "c": 7.053}, "sites": [["Sr", "4d", "1/3", "2/3", 0], ["Sr", "6g", 0.249, 0, 0.25], ["As", "6g", 0.6083, 0, 0.25], ["H", "2b", 0, 0, 0]], "relaxed_in": "r²SCAN+rVV10", "starting_structure": "a measured one from the Crystallography Open Database", "slab": {"atoms": 108, "thickness_A": 15.6, "surface_cell": {"a": 11.38, "b": 17.0, "gamma": 75.1}}}, "ground_state": {"method": "r²SCAN+rVV10", "program": "dft", "energy_above_hull_meV_per_atom": 0, "magnetic_order": "none"}, "notes_on_the_results": {"notes": ["Another cut of this face, which the learned potential puts about as low or lower, wasn't calculated to the end or failed a check.", "The remaining notes are on the crystal's structure and ground state.", "At its size, the gap in r²SCAN+rVV10 is typically 20 to 40% too narrow, by our tests, and can be under half the real one."]}, "run_times": {"this_property": ["The learned potential PET-OMat, first guess at the structure, which DFT may not use (18 atoms): 9 s on 4 vCPUs (AMD EPYC).", "The learned potential PET-OMat, screening and relaxations of candidate slabs, 3 runs (at most 128 atoms): from 1.7 min (1 face) to 7.5 min (12 faces) on 16 vCPUs (AMD EPYC), summing to 11 min.", "r²SCAN+rVV10 relaxation in a fixed cell, 6 runs (cell with vacuum): from 29 s (36 atoms, 6 k-points, 5 steps) to 2.0 min (108 atoms, 4 k-points, 5 steps) on 16 vCPUs (AMD EPYC), summing to 8.0 min.", "r²SCAN+rVV10 single point, 16 runs: from 15 s (72 atoms, 2 k-points, cell with vacuum) to 3.7 min (54 atoms, 35 k-points, cell with vacuum) on 16 vCPUs (AMD EPYC), summing to 18 min.", "r²SCAN+rVV10 single point, 2 runs (18 atoms): 18 s (30 k-points) and 42 s (80 k-points) on 4 vCPUs.", "r²SCAN+rVV10 single point with band energies, 3 runs (cell with vacuum): from 2.4 min (54 atoms, 16 k-points, bands at 20 k-points) to 5.0 min (108 atoms, 6 k-points, bands at 14 k-points) on 16 vCPUs (AMD EPYC), summing to 12 min.", "r²SCAN+rVV10 single point with band energies, 2 runs (18 atoms, bands at 1 k-point): 8 s (3×3×3 k-mesh) and 12 s (36 k-points) on 4 vCPUs.", "HSE06 single point with band energies (18 atoms, 36 k-points, bands at 1 k-point): 31 s on 16 vCPUs (AMD EPYC).", "HSE06 single point, 3 runs (cell with vacuum): from 82 s (36 atoms, 6 k-points) to 4.7 min (72 atoms, 2 k-points) on 16 vCPUs (AMD EPYC), summing to 8.3 min.", "Together these used 15 vCPU-hours.", "These runs were for 5 cuts of its faces together."]}}